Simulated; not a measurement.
{"formula": "BaSi7N10", "space_group": "Pc", "property": "piezoelectric response", "method": {"name": "r²SCAN, from the Berry phases and stresses of strained cells, the Born charges and the vibrations at Γ, at 0 K", "program": "dft", "known_error": "In our tests of r²SCAN on three crystals like wurtzite, d₃₃ was 2 to 20% from the measured one, and a soft crystal's coefficients, or those whose electrons' and atoms' parts largely cancel, can be much further off."}, "notes": ["The coefficients are the independent ones of one domain, in Voigt's notation, with x along a and y in the plane of a and b. e is for a held strain, and d for a free crystal. Both change sign in the inverted crystal.", "The remaining notes are on the crystal's structure and ground state.", "The gap in r²SCAN is typically 20 to 30% too narrow, by our tests."], "structure": {"cell": {"a": 6.873, "b": 6.718, "c": 9.626, "beta": 106.22}, "sites": [["Ba", "2a", 0.0003, 0.0947, 0.0009], ["Si", "2a", 0.1103, 0.3759, 0.3648], ["Si", "2a", 0.2932, 0.3655, 0.6798], ["Si", "2a", 0.4202, 0.0269, 0.3442], ["Si", "2a", 0.476, 0.3713, 0.9851], ["Si", "2a", 0.603, 0.0276, 0.6563], ["Si", "2a", 0.6635, 0.3814, 0.2888], ["Si", "2a", 0.8508, 0.3939, 0.5996], ["N", "2a", 0.0718, 0.3885, 0.5407], ["N", "2a", 0.2154, 0.159, 0.3417], ["N", "2a", 0.2559, 0.4156, 0.8487], ["N", "2a", 0.3913, 0.1324, 0.6963], ["N", "2a", 0.4616, 0.4629, 0.1487], ["N", "2a", 0.5137, 0.1171, 0.0003], ["N", "2a", 0.6379, 0.1307, 0.307], ["N", "2a", 0.6744, 0.4996, 0.9486], ["N", "2a", 0.8009, 0.1678, 0.6546], ["N", "2a", 0.881, 0.4223, 0.2352]], "relaxed_in": "r²SCAN", "starting_structure": "a calculated one from the Materials Project"}, "values": {"largest_longitudinal_e_C_per_m2": 0.27, "largest_longitudinal_d_pC_per_N": 1.5, "largest_shear_d_pC_per_N": 2.3, "size_of_hydrostatic_d_pC_per_N": 0.5, "largest_longitudinal_g_mV_m_per_N": 13.0, "largest_thickness_coupling_k2_percent": 0.2, "largest_shear_thickness_coupling_k2_percent": 0.5, "largest_clamped_film_e31f_C_per_m2": 0.4, "largest_harvesting_figure_GPa": 1.4, "e_C_per_m2": {"e11": -0.11, "e12": 0.21, "e13": -0.04, "e15": -0.15, "e24": 0.07, "e26": -0.06, "e31": -0.07, "e32": 0.23, "e33": 0.12, "e35": -0.15}, "d_pC_per_N": {"d11": -0.7, "d12": 0.9, "d13": -0.2, "d15": -1.2, "d24": 0.6, "d26": -0.4, "d31": -0.7, "d32": 0.9, "d33": 0.3, "d35": -1.2}, "elastic_constants_GPa": {"C11": 320, "C12": 137, "C13": 87.4, "C22": 323, "C23": 76.3, "C33": 357, "C44": 100, "C55": 117, "C66": 118, "C15": -15.1, "C25": -17.6, "C35": -10.0, "C46": -15.6}}, "ground_state": {"method": "r²SCAN", "program": "dft", "energy_above_hull_meV_per_atom": 0, "magnetic_order": "none"}, "notes_on_the_results": {"notes": ["The longitudinal e is largest in size along (x, y, z) = (0.83, 0.00, 0.56), at −0.27 C/m². Of that, +0.28 comes from the electrons with the atoms held, and −0.55 from the atoms' shifts.", "A plate's most nearly longitudinal thickness vibration has a coupling k² of up to 0.2%, with the plate's normal along (x, y, z) = (0.84, 0.00, 0.54). Along it, the static permittivity with the cell held is 12.8, and the stiffness against stretching is 299 GPa. A shear thickness vibration's k² is up to 0.5%, with the normal along (x, y, z) = (0.54, 0.54, 0.65). Its motion is along (x, y, z) = (−0.71, 0.71, 0.04), with an e of 0.23 C/m² in size and a stiffness at zero field of 100 GPa. The static permittivity along that normal is 12.7.", "In a film that its substrate holds in the plane, the transverse coefficient e₃₁,f, which is the charge on its faces for a stretch in the plane, is up to 0.40 C/m² in size, with the film's normal along (x, y, z) = (0.71, 0.00, 0.70). With that normal, e₃₁,f is +0.40 C/m² for a stretch along (x, y, z) = (0.00, 1.00, 0.00), against +0.25 for one across that. Of the +0.40, −0.21 comes from the electrons with the atoms held, and +0.61 from the atoms' shifts, to which the vibration at 57 cm⁻¹ (79% Ba and 11% Si, by kinetic energy) gives +0.38. The harvesting figure e₃₁,f²/ε is up to 1.4 GPa, with the normal along (x, y, z) = (0.74, 0.00, 0.68), where the film's relative permittivity is 13.3.", "In size, the largest longitudinal d is 1.5 pC/N, along (x, y, z) = (0.85, 0.00, 0.53). The largest voltage coefficient g of a plate with electrodes on its faces, which is d over the free crystal's permittivity, both along its normal, is 13.0 mV m/N, along (x, y, z) = (0.87, 0.00, 0.49). The largest shear coefficient of any cut is 2.3 pC/N in size, with the field along (x, y, z) = (0.53, 0.53, 0.66), and the shear in a plane that contains the field. The hydrostatic coefficient, which is the polarisation that an equal pressure on all sides gives, is 0.5 pC/N in size."]}, "run_times": {"this_property": ["r²SCAN DFPT Γ-point phonons, permittivity and Born charges with their ground state (36 atoms, 24 k-points, further k-points of its own for the field's response): 1.8 min on 16 vCPUs (AMD EPYC).", "r²SCAN single point with Berry-phase polarisation, 9 runs (36 atoms, 48 k-points): 13 to 21 s each on 16 vCPUs (AMD EPYC), summing to 2.4 min.", "Together these used 66 vCPU-minutes."]}}